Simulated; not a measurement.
{"formula": "K3Li2HgF9", "space_group": "P-3m1", "property": "effective masses", "method": {"name": "r²SCAN without spin–orbit coupling or phonons, as the bare bands' conductivity masses, averaged over each edge's carriers at 300 K", "program": "The DFT code and BoltzTraP2 26.3.1"}, "notes": ["A carrier's mass is the harmonic mean over directions.", "The distance to the next band is the least at one k-point, among the states within 0.1 eV of the edge.", "The masses are averaged over magnetic domains.", "Spin–orbit coupling on its heavy atoms can change the masses markedly.", "The moments are held in their order, which a real crystal may have lost at 300 K. Another order, even of nearly the same energy, can halve or double a heavy mass.", "Values are capped at 50 mₑ. A heavier mass is only rough, and the interpolation's noise can make it far too light.", "The remaining notes are on the crystal's structure and ground state.", "r²SCAN can choose the wrong magnetic order, or give one to a crystal that really has none."], "caution": "Some of these results are doubtful; see the notes after them.", "values": {"electron_mass_mₑ": 3.3, "electron_masses_by_direction_mₑ": {"in the ab plane": 3.2, "along c": 3.5}, "electron_density_of_states_mass_mₑ": 3.3, "effective_density_of_conduction_states_at_300_K_per_cm3": 1.5e+20, "distance_to_the_next_conduction_band_of_its_spin_eV": 0.1, "hole_mass_mₑ": 5.6, "hole_masses_by_direction_mₑ": {"in the ab plane": 3.8, "along c": "over 50"}, "hole_density_of_states_mass_mₑ": 9.6, "effective_density_of_valence_states_at_300_K_per_cm3": 7.5e+20, "distance_to_the_next_valence_band_of_its_spin_eV": 0.0}, "structure": {"cell": {"a": 5.759, "c": 7.279}, "sites": [["K", "1a", 0, 0, 0], ["K", "2d", "1/3", "2/3", 0.291], ["Li", "2d", "1/3", "2/3", 0.8851], ["Hg", "1b", 0, 0, 0.5], ["F", "3e", 0.5, 0, 0], ["F", "6i", 0.1681, 0.8319, 0.6686]], "relaxed_in": "r²SCAN", "starting_structure": "a calculated one from the Alexandria database"}, "ground_state": {"method": "r²SCAN", "program": "dft", "energy_above_hull_meV_per_atom": 23, "magnetic_order": "antiferromagnetic"}, "notes_on_the_results": {"notes": ["Holes: 3.76 mₑ in the ab plane and over 650 along c, with a harmonic mean of 5.62. Their density-of-states mass, with all bands and valleys, is 9.62 mₑ. At the edge's own wavevector, the next band of its spin lies 0.06 eV lower. Among the states within 0.1 eV of the edge, that vertical distance falls to zero.", "The gap of these bands, 0.22 eV, is well under HSE06's, 1.20, so their edges may be other states than the real ones, or have other shapes.", "The magnetic cell is twice as large as the crystal's primitive cell. That folds the bands, so the next band can be the same one, brought from another wavevector.", "The remaining notes are on the crystal's structure and ground state.", "In r²SCAN, a gap as narrow as this crystal's is often half the real one, or less."], "on_the_method": {"known_error": "We have no test on magnets or on bands as narrow as its electrons' and holes', whose masses depend strongly on the functional, and whose real carriers often hop as small polarons."}}, "run_times": {"this_property": ["r²SCAN single point with band energies, 6 runs (30 atoms, 120 k-points, spin-polarised): from 21 s (bands at 1 k-point) to 3.6 min (bands at 320 k-points) on 16 vCPUs (Intel Xeon), summing to 12 min.", "BoltzTraP2, band interpolation and Boltzmann transport (30 atoms, 16 bands, 543 irreducible k-points): 10 s on 4 vCPUs (AMD EPYC).", "Together these used 3.1 vCPU-hours."]}}